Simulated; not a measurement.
{"formula": "DyMoO4Cl", "space_group": "C2/m", "property": "point defect", "of": {"defect": "Nb on Mo's site"}, "method": {"name": "HSE06 supercell at one k-point, with the atoms held where r²SCAN left them after a search in PBEsol, and corrected for its size", "program": "VASP 6.6.1, with our DFT code for the band gap and the permittivities, and pydefect 0.10.1 for the correction"}, "notes": ["Charges from +1 to −1 were calculated, in a supercell of 56 atoms whose images lie 9.9 Å apart. There, at one mean-value k-point, away from Γ, VASP relaxed ten defect structures with PBEsol, and then, with r²SCAN, the best at each charge that the defect held. A relaxation stops, often at its first step in the second functional, once it is predicted to gain under 4 meV more in the first or 8 meV in the second, and that gain is counted. One that runs out of steps may have up to 50 meV left. The size correction (after Kumagai and Oba) uses a static permittivity of 8.2 to 9.9 by axis.", "Where Nb has a partly filled d or f shell, its levels are less sure, since its structures and spins come from semilocal functionals, and a hybrid too can misplace such a shell.", "Only the nearest neighbours are listed, so longer bonds may be left out.", "In such a compound of Mo, HSE06's gap may be too wide as well as too narrow, and the levels' depths err with it.", "The remaining notes are on the crystal's structure and ground state.", "Dy is calculated as trivalent, with its 4f electrons held in the core, so their moment and levels are left out. Its PAW file is pslibrary's, regenerated with an added f projector that was set by agreement with VASP.", "The gap in r²SCAN is usually too narrow, but the 4f levels that are left out, above all Pr's and Tb's, can really lie inside a wide gap, and make the real one narrower still."], "caution": "Some of these results are doubtful; see the notes after them.", "values": {"host_band_gap_eV": 3.8, "stable_charges": null, "transition_levels": [{"charges": "0/-1", "above_valence_band_eV": null, "below_conduction_band_eV": null}]}, "structure": {"cell": {"a": 10.223, "b": 7.224, "c": 6.82, "beta": 107.25}, "sites": [["Dy", "4i", 0.2229, 0, 0.1105], ["Mo", "4i", 0.3625, 0, 0.7315], ["O", "4i", 0.2953, 0, 0.4654], ["O", "4i", 0.4584, 0, 0.2007], ["O", "8j", 0.1997, 0.3106, 0.1529], ["Cl", "4i", 0.0092, 0, 0.7636]], "relaxed_in": "r²SCAN", "starting_structure": "a calculated one from the Materials Project"}, "ground_state": {"method": "r²SCAN", "program": "our DFT code", "energy_above_hull_meV_per_atom": 0, "magnetic_order_without_4f_moments": "none"}, "notes_on_the_results": {"notes": ["VASP then ran HSE06 on two of the defect's structures and on the perfect cell, with the atoms held. Those are the states that were stable in r²SCAN or might become so, with any other spin that lay lowest in PBEsol but that neither of the two could hold, and the hybrid hasn't tested any other charge. The valence-band top is the perfect cell's highest level, moved by r²SCAN's step from its k-point to the true top, and the gap of 3.8 eV is HSE06's by our DFT code. The 4f electrons of Dy are held in the core, so any band edge, level or trapping that they would bring is left out.", "The study in r²SCAN has these doubts. A hole traps itself beside it by 0.99 eV, and in the perfect crystal by 0.85 eV, so the defect hardly binds it, and the energy and levels at a charge of 0 aren't counted. The hybrid ran only on its structures, so a level beside a charge of 0 isn't settled here either.", "As the Fermi level rises through the gap, the defect's charge seems to go from 0 to −1. (0/−1) isn't settled: at a charge of 0, the study in r²SCAN, with self-interaction taken out, traps its hole, and the hybrid binds it less than that study does, and by under 0.6 eV if at all, on a structure from that study. It isn't known whether the defect can turn positive.", "Counting from the valence-band top, the study from r²SCAN's energies, in the same gap, has (0/−1) at 0.99 eV. That study's energy at a charge of 0 isn't plain r²SCAN's, whose self-interaction tends to spread a carrier. The trapped hole's energy is taken from its orbital, as calculated in the same structure without that carrier. Not all of that study's levels are settled.", "At a charge of −1, it has 4 O at 1.84 to 1.89 Å, where Mo had 4 O at 1.74 to 1.79 Å.", "With self-interaction taken out, the study in r²SCAN traps a hole 0.99 eV from the valence-band top, at a charge of 0. Methods can differ by half an eV or more on such a carrier, even on one structure.", "These further numbers aren't settled. A state at a charge of 0 isn't counted, since a carrier is bound less than in r²SCAN with its self-interaction taken out. If it is counted, then by HSE06's own states, at 0 and −1, (0/−1) lies 0.41 eV above the valence-band top.", "No starting structure put a second hole into the first one's distortion, so a state with two may lie lower than any here, which would deepen its level or add one."], "on_the_method": {"known_error": "Only two deep acceptors' levels were checked, which were 0.06 and 0.13 eV deeper than measured."}}, "run_times": {"this_property": ["Our DFT code, r²SCAN single point (14 atoms, 48 k-points): 18 s on 4 vCPUs (Intel Xeon).", "Our DFT code, HSE06 single point with band energies (14 atoms, 48 k-points, bands at 5 k-points): 2.0 min on 16 vCPUs (Intel Xeon).", "Our DFT code, r²SCAN single point with band energies (14 atoms, 84 k-points, bands at 4 k-points): 22 s on 4 vCPUs (Intel Xeon).", "Our DFT code, r²SCAN DFPT Γ-point phonons, permittivity and Born charges with their ground state (14 atoms, 48 k-points): 9.4 min on 16 vCPUs (Intel Xeon).", "pydefect, finite-size charge corrections, 18 runs: 2 to 4 s each on 4 vCPUs, summing to 43 s.", "Its runs, timed or not, include those on the perfect crystal, and the semilocal search for the defect's structures."]}}